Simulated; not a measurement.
{"formula": "LaZn2Al2", "space_group": "I4/mmm", "property": "optical response and colour of a metal", "method": {"name": "r²SCAN", "program": "dft", "known_error": "In our tests on 21 metals, its reflectance near 633 nm missed the measured one by 4 percentage points in the median, but by 19 to 28 in copper, TiN and AuAl₂, and in an earlier test by 38 in VN."}, "notes": ["The spectrum is that of independent particles, without local fields or spin–orbit coupling. The free electrons' damping isn't calculated, but taken as 0.1 eV. The transitions between bands are smeared by 0.1 eV, and their lifetimes, which would smooth peaks and dips, are left out.", "A reflectance is a flat surface's at normal incidence, and the colour is that of its mirror reflection in daylight. They and ε are means over polarisations. The film is free-standing and has that mean ε, and the sunlight is AM1.5G. The sphere is far smaller than the wavelength, and a value for a range is a mean over photon energy. The dip is the lowest clear local minimum from 390 to 750 nm, and its place is only rough.", "r²SCAN misplaces the f levels of La, so the transitions from or to them are unreliable.", "The lowest plasmon is taken as the first energy at which ε₁ rises through zero with an ε₂ under 2, or under 5 if that zero is sharp. The strongest peak of energy loss can lie far higher. Over 8 eV ε₁ often grazes zero, so the plasmon can be many eV wide, and another zero could have counted. Its energy hasn't been tested against measurement."], "structure": {"cell": {"a": 4.244, "c": 10.961}, "sites": [["La", "2a", 0, 0, 0], ["Zn", "4e", 0, 0, 0.3866], ["Al", "4d", 0, 0.5, 0.25]], "relaxed_in": "r²SCAN", "starting_structure": "a measured one from the Crystallography Open Database"}, "values": {"unscreened_plasma_energy_of_free_electrons_eV": 4.78, "least_unscreened_plasma_energy_over_polarisations_eV": 3.83, "polarisation_of_plasmon_and_onset": "across c", "lowest_plasmon_eV": 13.36, "interband_onset_eV": null, "reflectance_percent": {"450 nm": 59, "550 nm": 57, "633 nm": 55, "650 nm": 55}, "permittivity_at_633_nm": {"ε1": 1.7, "ε2": 24}, "dip_in_reflectance": {"wavelength_nm": 620, "reflectance_percent": 55}, "interband_ε2": {"0.5 eV": 31, "0.75 eV": 29, "1 eV": 33, "1.25 eV": 31, "1.5 eV": 26, "2 eV": 24, "3 eV": 17, "5 eV": 8.7}, "colour_CIELAB": {"L*": 80, "a*": -1, "b*": -2, "C*": 2}, "sunlight_absorbed_by_an_opaque_piece_percent": 40, "daylight_through_a_10_nm_film_percent": 18, "width_of_hyperbolic_range_eV": 0.0, "absorption_of_a_small_sphere_in_water_um2_per_um3": {"400 to 700 nm": 12, "700 to 1350 nm": 4.9}, "mean_interband_ε2_from_800_to_2500_nm": 30}, "ground_state": {"method": "r²SCAN", "program": "dft", "energy_above_hull_meV_per_atom": 0, "magnetic_order": "none"}, "notes_on_the_results": {"notes": ["The free electrons' plasma energy is 4.78 eV (5.2 across c and 3.8 along c). The plasmon is given for light polarised across c, where the crystal conducts best. That polarisation's ε₁ first rises through zero at 1.36 eV, but with an ε₂ of 27 that is too damped to count as a plasmon. The lowest zero that is sharp, or has little loss, is the plasmon at 13.36 eV.", "Up to 8 eV, the mean ε₂ of the transitions between bands has a local peak of 34 at 1.1 eV. For light polarised across c, the ε₂ of the transitions between bands is already over 1 at 0.3 eV, the lowest energy that is looked at, so no onset is given. A clear window, in which it stays under 1 just above the plasmon, is looked for only where the plasmon lies under 5 eV.", "At 633 nm, depending on the polarisation, it reflects 56% across c and 53% along c, a contrast of 3 points.", "The absorption of a small sphere of it in water has no strong, clear peak between 0.5 and 5 eV, but rises to 56 μm² per μm³ by 5 eV. The sphere's plasmon needs ε₁ near −3.5 and a small ε₂.", "From 1.37 eV to 1.84 eV, ε₁ is negative for one polarisation and positive for another, and that is the widest of several such stretches. But to count as hyperbolic it has to be larger in size than ε₂ in both, and no such range is 0.05 eV wide. Within that stretch it comes nearest at 1.48 eV, where ε is 2.9 + 26i across c and −2.8 + 27i along c."]}, "run_times": {"this_property": ["r²SCAN single point with independent-particle optics (5 atoms, 576 k-points, 42 empty bands): 99 s on 4 vCPUs (AMD EPYC)."]}}